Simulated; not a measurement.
{"formula": "IrZn5", "space_group": "Cmmm", "property": "electric field gradients and quadrupole couplings", "method": {"name": "r²SCAN", "program": "dft", "known_error": "These runs use's own PAW data, which differ from the ground state's."}, "notes": ["The gradients are for atoms at rest. Vzz is the tensor's principal value of largest size. A coupling is the size of eQVzz/h, for the isotope's tabulated quadrupole moment Q (Stone, IAEA, INDC(NDS)-0833, 2021). A site's number counts its element's sites in the structure's order.", "Spin–orbit coupling is left out, which can move the gradients at and beside Ir. In our tests it moved some heavy elements' by next to nothing, and Bi's in Bi₂Se₃ by over half."], "caution": "Some of these results are doubtful; see the notes after them.", "values": {"sites": {"Ir": {"Vzz_1e21_V_per_m2": -4.46, "asymmetry": 0.76, "Vzz_axis": "along b", "isotope": "191Ir", "quadrupole_coupling_size_MHz": 87.9, "highest_NQR_line_MHz": 48.0}, "Zn1": {"Vzz_1e21_V_per_m2": 6.64, "asymmetry": 0.07, "isotope": "67Zn", "quadrupole_coupling_size_MHz": 19.6, "highest_NQR_line_MHz": 5.87}, "Zn2": {"Vzz_1e21_V_per_m2": 2.26, "asymmetry": 0.8, "isotope": "67Zn", "quadrupole_coupling_size_MHz": 6.66, "highest_NQR_line_MHz": 1.82}, "Zn3": {"Vzz_1e21_V_per_m2": 3.1, "asymmetry": 0.83, "isotope": "67Zn", "quadrupole_coupling_size_MHz": 9.15, "highest_NQR_line_MHz": 2.49}}}, "structure": {"cell": {"a": 3.802, "b": 11.584, "c": 3.747}, "sites": [["Ir", "2a", 0, 0, 0], ["Zn", "2c", 0.5, 0, 0.5], ["Zn", "4i", 0, 0.3374, 0], ["Zn", "4j", 0, 0.1662, 0.5]], "relaxed_in": "r²SCAN", "starting_structure": "a calculated one from the Alexandria database"}, "ground_state": {"method": "r²SCAN", "program": "dft", "energy_above_hull_meV_per_atom": 67, "magnetic_order": "none"}, "notes_on_the_results": {"notes": ["At Ir, a coarser mesh of k-points changes the gradient by 9%.", "By Löwdin's projections in the DFT code, Ir's d orbitals hold 8.67 electrons, and dxy + dx²−y² − (dxz + dyz)/2 − dz² is +0.03, with z along the axis of Vzz. These counts move charge from anions to cations, so they compare only between sites with like neighbours, and to about 0.03 electron. A positive imbalance makes Vzz more positive, but uneven p orbitals, which aren't counted, often outweigh it.", "The gradient at Ir is less sure than the known error says.", "At Zn1, Zn2 and Zn3, a coarser mesh of k-points may change the gradient by up to a quarter, or by 0.04 × 10²¹ V/m² where it is small.", "Where the asymmetry is near 1, Vzz's sign and axis say little."]}, "run_times": {"this_property": ["r²SCAN single point with electric field gradients (6 atoms, 4,500 k-points): 62 s on 4 vCPUs (Intel Xeon).", "r²SCAN single point with electric field gradients on a coarser k-mesh as a check (6 atoms, 2,304 k-points): 76 s on 4 vCPUs (Intel Xeon).", "r²SCAN single point (6 atoms, 972 k-points): 24 s on 4 vCPUs (AMD EPYC).", "Together these used 11 vCPU-minutes."]}}